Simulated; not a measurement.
{"formula": "Y2Pd4ZnGa3", "space_group": "P-4m2", "property": "orbital make-up of the electronic states", "method": {"name": "r²SCAN, with Löwdin's projections of the states", "program": "our DFT code", "known_error": "In our tests on 61 crystals, our DFT code and VASP agreed within 0.05 eV on a centre and 1 point on a share nine times in ten, but another choice of orbitals often changes a share by 10 to 60% of itself, and typically moves a centre by 0.1 eV, or by 0.3 for an early metal's d and 0.7 for a metal's p."}, "notes": ["Our DFT code projects the states on free atoms' orbitals, made orthogonal by Löwdin's method, and our own script averages over energy, so counts and shares are approximate.", "A shell's centre is the mean energy of the middle 80% of its filled states, over all its element's atoms, and its marks are the means around their 10% and 90% points. Its count includes its share of the bonds, so a formally empty shell has one too.", "In our tests against measurement (in arXiv:1505.05245 and arXiv:2007.11150), r²SCAN put the d states of Zn and Cd 1.6 to 3.2 eV too high.", "Energies are from the Fermi level, and states are counted down to −12 eV, or −17 for Y 4d, Zn 3d, Ga 4s and Ga 4p. A shell may have gaps between its marks, so its centre is a mean and needn't be a level. Weight in a distant band can pull a mark far out, and the centre too.", "Densities of states are of both spins, and are converged to about 5%, except beside narrow peaks and in dips. Those at the Fermi level are averaged over about 0.1 eV, so beside a steep edge they take in its tail.", "The rest of the states lies in shells that aren't named, such as most elements' outer s, or in no orbital, as between the atoms. Most metals' empty p shells aren't projected on, so their neighbours' counts and shares take in part of that weight.", "The d shell of Y is wide enough to take in part of the neighbours' states, so its weight in the filled states and at the Fermi level can be too high."], "structure": {"cell": {"a": 4.056, "c": 11.038}, "sites": [["Y", "2g", 0, 0.5, 0.2563], ["Pd", "1a", 0, 0, 0], ["Pd", "1b", 0.5, 0.5, 0], ["Pd", "2g", 0, 0.5, 0.6426], ["Zn", "1c", 0.5, 0.5, 0.5], ["Ga", "1d", 0, 0, 0.5], ["Ga", "2g", 0, 0.5, 0.8661]], "relaxed_in": "r²SCAN", "starting_structure": "a calculated one from the Alexandria database"}, "values": {"filled_shells": {"Y 4d": {"electrons_per_atom": 1.9, "centre_eV": -2.5, "lower_mark_eV": -6.5, "upper_mark_eV": -0.3}, "Pd 4d": {"electrons_per_atom": 9.3, "centre_eV": -3.62, "lower_mark_eV": -5.1, "upper_mark_eV": -2.3}, "Zn 3d": {"electrons_per_atom": 10.0, "centre_eV": -7.39, "lower_mark_eV": -7.6, "upper_mark_eV": -6.9}, "Ga 4s": {"electrons_per_atom": 1.2, "centre_eV": -6.83, "lower_mark_eV": -8.6, "upper_mark_eV": -1.7}, "Ga 4p": {"electrons_per_atom": 2.4, "centre_eV": -3.0, "lower_mark_eV": -5.7, "upper_mark_eV": -0.5}}, "states_at_the_fermi_level_per_eV_per_atom": 0.5, "mean_states_per_eV_per_atom_in_ranges_from_the_fermi_level": {"−1.5 to 0 eV": 0.41, "−0.3 to 0 eV": 0.47, "0 to 0.3 eV": 0.58, "0 to 1.5 eV": 0.52}, "shares_at_the_fermi_level_percent": {"Ga 4p": 33, "Y 4d": 33, "Pd 4d": 18, "Ga 4s": 2, "the rest": 14}, "states_at_the_fermi_level_per_eV_per_atom_of_its_element": {"Y 4d": 0.82, "Pd 4d": 0.22, "Zn 3d": 0.012, "Ga 4s": 0.042, "Ga 4p": 0.55}}, "ground_state": {"method": "r²SCAN", "program": "our DFT code", "energy_above_hull_meV_per_atom": 27, "magnetic_order": "none"}, "notes_on_the_results": {"notes": ["Within 1.5 eV of the Fermi level the density of states, per eV and atom and averaged over about 0.1 eV, is highest (0.68) at +0.40 eV. Within 1.5 eV of the Fermi level it is lowest (0.32) at −1.45 eV."]}, "run_times": {"this_property": ["Our DFT code, r²SCAN single point with density of states (10 atoms, 324 k-points, 1,536-point k-mesh for the density of states): 36 s on 16 vCPUs (AMD EPYC)."]}}